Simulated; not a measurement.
{"formula": "CeTh2N4", "space_group": "Pbam", "property": "Bader charges", "method": {"name": "r²SCAN, with Bader's analysis of the density", "program": "our DFT code", "known_error": "In our tests on over 100 crystals, our DFT code's and VASP's mean charges of an element differed by 0.01 e in the median, and by about 0.3 e at most, in perchlorates, where our DFT code's match a calculation with all the electrons."}, "notes": ["Sites are numbered by element in the order of the structure's list, and are given only where an element's atoms differ by 0.05 e or more.", "A Bader charge is not an oxidation state: in a salt it's usually smaller, and in an alloy it also counts how the atoms share the space.", "Our own script averages the atoms' charges, and gives any maximum of the density on a bond between two like atoms of a non-metal or metalloid to those atoms.", "The values leave out spin–orbit coupling.", "The remaining notes are on the crystal's structure and ground state.", "The gap in r²SCAN is typically 20 to 30% too narrow, by our tests.", "With spin–orbit coupling a gap in r²SCAN is usually too narrow, so it needn't be nearer the real one than the gap without."], "structure": {"cell": {"a": 6.051, "b": 10.517, "c": 3.622}, "sites": [["Ce", "2a", 0, 0, 0], ["Th", "4h", 0.0515, 0.3291, 0.5], ["N", "4g", 0.1751, 0.7956, 0], ["N", "4h", 0.2447, 0.529, 0.5]], "relaxed_in": "r²SCAN", "starting_structure": "a calculated one from the Alexandria database"}, "values": {"mean_charges_e": {"Ce": 2.07, "Th": 2.36, "N": -1.7}, "charges_of_unlike_sites_e": {"N1": -1.73, "N2": -1.66}, "mean_basin_volumes_Å3": {"Ce": 16.6, "Th": 19.2, "N": 15.1}}, "ground_state": {"method": "r²SCAN", "program": "our DFT code", "energy_above_hull_meV_per_atom": 14, "magnetic_order": "none"}, "run_times": {"this_property": ["Our DFT code, r²SCAN single point with Bader charges (14 atoms, 162 k-points): 54 s on 4 vCPUs (Intel Xeon)."]}}